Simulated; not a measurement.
{"fragment": "CH3CH", "formula": "C2H4", "face": "C49-TiSi₂(021)", "about": "Part of a network of reactions for the thermal atomic layer deposition of TiSi2 on itself. The slab was cut from the crystal at rev-vdW-DF2's lattice (a = 3.537, b = 13.585, c = 3.572 Å), and is 8.6 Å thick, with its lowest 56% of atoms held and Si outermost. In rev-vdW-DF2 it had the lowest surface energy, by only 0.1%, of 34 endings of 9 low-index faces that aren't polar, each in its smallest cell, at chemical potentials midway between those of the film's equilibria with its two neighbouring solids. In rev-vdW-DF2's tests of this slab with Cl, CO and an adatom, a finer k-mesh than the energies' moved an energy of adsorption by up to 0.010 eV (0.7%), a wider cell (where the site was the same) by 0.01 eV (0.8%), and more held layers by 0.04 eV (3.3%), where the percentages are of those energies' mean size. By rev-vdW-DF2's static energies this ending would take up more Si even at the film's Si-poor limit, so a lone fragment here binds to a face that would probably be partly covered. The solid TiSi2 of a cycle's reactions is the usual form, against which this one's static energy is -0.015 eV an atom in rev-vdW-DF2. The film is taken to be this form of the crystal, though it may grow in another, or be amorphous.", "method": "Plane-wave PAW DFT. rev-vdW-DF2 made the structures and vibrations, from starts that learned potentials proposed, and r²SCAN+rVV10, optB88-vdW and RPBE are single points on those structures. optB88-vdW is close kin to rev-vdW-DF2, so their agreement shows little, and RPBE has no dispersion, so it binds large fragments too weakly. A star marks what is adsorbed. Each fragment is alone in its cell on a clean face, where a film that grows is crowded and rough. Energies are electronic, with no zero-point energy unless they say so. The slab is Ti30Si60, with its lowest 50 atoms held, in a cell of 1.36 nm² by 25 Å, with a dipole correction. Its k-mesh is 2×2 shifted for structures and 3×3 for energies, which are extrapolated from a Gaussian smearing of 0.2 eV. Each energy had a search for lower electronic states. rev-vdW-DF2's also tested for a magnet, and the other methods have spin only where it found one. Free molecules and solids were relaxed in rev-vdW-DF2 too, in cells and meshes of their own, and each method has one cutoff for them and the slab. Atoms count as bonded within 1.22 times the sum of their covalent radii plus 0.1 Å, and hollows of different stacking aren't told apart. Wavenumbers are with the slab held still, so by the reduced mass the stretch of a bond to one of its atoms is too low, by up to about half where that atom is much the lighter.", "search": "The learned potential PET-MAD relaxed 40 starts, which were made by docking it at random sites. It then tried 16 changes to the lowest. Another learned potential relaxed 96 more starts. DFT relaxed 4 of the proposed structures.", "known_errors": ["Against 9 binding energies of H, O and small molecules on Ru, Rh and Ir, derived from measurements, the mean absolute error was 0.33 eV (29% of the mean size) in rev-vdW-DF2, 0.49 (43%) in r²SCAN+rVV10, 0.33 (29%) in optB88-vdW and 0.29 (25%) in RPBE. In rev-vdW-DF2, all of them were too strong. RPBE's error is mostly that of NH₃ and two alkanes, which it binds too weakly or not at all. In rev-vdW-DF2, 7 differences between them of over 0.2 eV (0.61 on average) were 25% off, and 100% had the right sign. So rev-vdW-DF2 missed our pass mark (0.2 eV and 25%, with differences under 50% off and 85% right in sign). Trends between faces are barely tested. No measured case had a halogen, a precursor or a large ligand, or was on Mo or a compound.", "A random 75 early fragments were searched again, about three times as hard and from another seed. In rev-vdW-DF2 that found a state over 0.1 eV lower (3% of a mean formation energy) in 6 of them, by at most 0.8 eV. The larger ones among them had had about 50 to 65 starts on PET-MAD, where later ones have 112."], "formation_energy_eV": {"reaction": "2 CH4(g) → CH3CH* + 2 H2(g)", "rev-vdW-DF2": 1.28, "r²SCAN+rVV10": 1.41, "optB88-vdW": 1.25, "RPBE": 1.98, "range": "0.73 eV, 49% of their mean size (0.16 eV without RPBE)", "signs": "agree"}, "in_rev-vdW-DF2": {"bonded": "C to 1 Si and 1 Ti", "bonds_to_the_slab_Å": {"C1–Si(s)": [1.85], "C1–Ti(s)": [2.24]}, "own_bonds_Å": {"C1–H2": 1.1, "C1–C3": 1.52, "C3–H4": 1.1, "C3–H5": 1.1, "C3–H6": 1.1}, "bader_charge_e": -1.03, "bader_charges_e": {"C1": -1.06, "H2": 0.02, "C3": 0.04, "H4": -0.01, "H5": -0.01, "H6": -0.01}, "work_function_eV": {"clean": 4.95, "with_it": 4.83}, "d_band_centre_of_the_bonded_atoms_when_clean_eV": 1.01, "largest_move_of_a_slab_atom_Å": 0.19, "wavenumbers_cm-1": "97 148 203 264 297 496 692 932 989 1024 1212 1348 1423 1431 2904 2930 2955 2990", "poses_and_their_eV_above_it_on_the_structures_mesh": [["C to 1 Si and 1 Ti", 0.0], ["C to 1 Si and 2 Ti; H to 1 Ti", 0.18], ["C to 2 Si and 1 Ti", 0.31]], "structure_Å": "C1 0.00 0.00 0.91; H2 -0.74 0.76 1.22; C3 0.80 -0.52 2.10; H4 1.36 0.30 2.57; H5 0.14 -0.96 2.87; H6 1.53 -1.29 1.81; Ti(s) 0.94 0.94 -0.89; Si(s) -0.82 -1.11 -0.31"}, "run_times": ["a search for a fragment's poses with the learned potential PET-MAD (96 atoms): 317 s on 16 vCPUs (Intel Xeon).", "relaxations with a learned potential, and not DFT (96 atoms): 8 s on one shared H100.", "rev-vdW-DF2 relaxation of a slab, 5 runs (90 to 96 atoms): 52 to 247 s each on 16 vCPUs (AMD EPYC, Intel Xeon).", "rev-vdW-DF2 single point on a slab, with a search for lower electronic states, 3 runs (90 to 96 atoms): 31 to 283 s each on 16 vCPUs (AMD EPYC, Intel Xeon).", "r²SCAN+rVV10 single point on a slab, with a search for lower electronic states, 2 runs (90 to 96 atoms): 119 to 156 s each on 16 vCPUs (AMD EPYC).", "optB88-vdW single point on a slab, with a search for lower electronic states, 2 runs (90 to 96 atoms): 33 to 40 s each on 16 vCPUs (AMD EPYC).", "RPBE single point on a slab, with a search for lower electronic states, 2 runs (90 to 96 atoms): 36 to 44 s each on 16 vCPUs (AMD EPYC).", "rev-vdW-DF2 force constants of an adsorbate by finite differences in the DFT code (96 atoms): 1,276 s on 16 vCPUs (Intel Xeon)."]}